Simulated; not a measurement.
{"formula": "La7Mo7O30", "space_group": "R-3", "property": "dielectric response", "method": {"name": "PBEsol+U (U = 4.38 eV on Mo) perturbation theory, at 0 K, in its magnetic order", "program": "dft", "known_error": "In our tests of PBEsol on magnetic insulators, nearly all with a U, the electronic permittivity was typically 17% above the measured one (17 crystals, whose mean errors ran from 5 to 40%), and the static one typically 15% off, mostly too high, and at worst by about 43% (19, many measured at room temperature), but no tested crystal had a moment on a 4d or 5d metal."}, "notes": ["The indices and the reflectance, at normal incidence, hold well below the gap and above the vibrations, and the polarisability is by Clausius and Mossotti's relation. A single permittivity is a mean over directions, and the single index and the reflectance follow from the mean electronic permittivity. The principal indices are listed lowest first, and the birefringence is their spread.", "Tensors have x along a and y in the plane of a and b, and a Born tensor is that of the atom at its site's listed position, with a row for each direction of the field. An element's sites are numbered in the structure's order.", "The listed frequencies are harmonic, at Γ and transverse, with each degenerate set given once. Stability away from Γ wasn't calculated.", "The remaining notes are on the crystal's structure and ground state.", "The gap in r²SCAN+U may be too narrow, but a U on Mo or W can also open a gap in a crystal that is really a metal.", "r²SCAN+U can choose the wrong magnetic order, or give one to a crystal that really has none."], "caution": "Some of these results are doubtful; see the notes after them.", "structure": {"cell": {"a": 17.083, "c": 6.872}, "sites": [["La", "3a", 0, 0, 0], ["La", "18f", 0.0136, 0.2168, 0.3296], ["Mo", "3b", 0, 0, 0.5], ["Mo", "18f", 0.0088, 0.1964, 0.8291], ["O", "18f", 0.0373, 0.9279, 0.3048], ["O", "18f", 0.0421, 0.4224, 0.6622], ["O", "18f", 0.0522, 0.5936, 0.9738], ["O", "18f", 0.0558, 0.8832, 0.9595], ["O", "18f", 0.0951, 0.2391, 0.6396]], "relaxed_in": "r²SCAN+U (U = 2.7 eV on Mo)", "starting_structure": "a calculated one from the Materials Project"}, "values": {"static_permittivity": 28.9, "electronic_permittivity": 5.89, "ionic_permittivity": 23.0, "refractive_index": 2.43, "principal_refractive_indices": [2.362, 2.362, 2.554], "birefringence": 0.192, "reflectance_below_the_gap": 0.174, "electronic_polarisability_Å3_per_formula_unit": 83.9, "static_permittivity_tensor": [[21.9, 0, 0], [0, 21.9, 0], [0, 0, 43.0]], "electronic_permittivity_tensor": [[5.58, 0, 0], [0, 5.58, 0], [0, 0, 6.52]], "born_charges_e": [{"site": "La1", "mean": 3.77, "tensor": [[3.81, 0.49, 0], [-0.49, 3.81, 0], [0, 0, 3.7]]}, {"site": "La2", "mean": 4.74, "tensor": [[4.33, -0.67, -0.01], [-0.25, 4.74, 0.24], [0.8, 0.54, 5.16]]}, {"site": "Mo1", "mean": 3.04, "tensor": [[2.57, -0.24, 0], [0.24, 2.57, 0], [0, 0, 3.97]]}, {"site": "Mo2", "mean": 6.72, "tensor": [[5.77, -0.39, 0.12], [-0.42, 6.68, 0.29], [0.44, 0.29, 7.72]]}, {"site": "O1", "mean": -2.51, "tensor": [[-2.1, 0.5, 0.23], [0.19, -2.98, -0.93], [0.17, -1.13, -2.46]]}, {"site": "O2", "mean": -2.62, "tensor": [[-2.87, -1.47, 1.15], [-1.45, -2.16, 1.01], [0.79, 0.61, -2.83]]}, {"site": "O3", "mean": -2.42, "tensor": [[-3.03, -1.46, 1.02], [-1.06, -2.19, 0.96], [0.8, 0.89, -2.04]]}, {"site": "O4", "mean": -2.66, "tensor": [[-1.73, -0.53, 0.65], [-0.59, -2.78, 0.94], [0.71, 1.31, -3.47]]}, {"site": "O5", "mean": -2.39, "tensor": [[-2.58, -0.19, 0.59], [-0.55, -1.23, 0.67], [0.57, 0.4, -3.35]]}], "infrared_active_frequencies_cm-1": [73, 76, 87, 94, 106, 112, 124, 137, 150, 159, 172, 173, 191, 195, 212, 224, 225, 229, 238, 242, 282, 284, 309, 322, 329, 349, 367, 370, 392, 401, 418, 422, 461, 493, 526, 545, 590, 621, 702, 712, 732, 746, 828, 836], "permittivity_that_each_adds": [0.1, 4.18, 1.41, 0.01, 1.59, 0.87, 0.94, 2.15, 0.57, 1.07, 0.91, 0.18, 0.18, 0.01, 0.01, 0.19, 1.24, 0.17, 0.33, 0.78, 0.32, 0.03, 0.45, 0.72, 0.59, 0.08, 0.44, 0.52, 0.05, 0.27, 0.14, 0.06, 0.64, 0.0, 0.11, 0.05, 0.63, 0.27, 0.29, 0.28, 0.08, 0.04, 0.09, 0.0], "other_optical_frequencies_cm-1": [62, 70, 70, 90, 95, 100, 132, 133, 159, 159, 172, 181, 201, 208, 224, 226, 241, 247, 260, 300, 313, 325, 347, 349, 360, 366, 382, 395, 415, 420, 483, 488, 561, 569, 623, 637, 672, 687, 712, 786, 838, 858], "highest_polar_longitudinal_frequency_cm-1": 854}, "ground_state": {"method": "r²SCAN+U", "program": "dft", "energy_above_hull_meV_per_atom": 1, "magnetic_order": "ferromagnetic", "kind_of_order_is_decided_in_this_method": false}, "notes_on_the_results": {"notes": ["Perturbation theory here doesn't take r²SCAN+U with spin, so the crystal was relaxed again in PBEsol+U, with a U of 4.38 eV on Mo. These results are for that crystal, and the structure that is given is the one from which it began. The new cell is 2.0% smaller, and its gap on the k-mesh is 1.05 eV.", "Of the 23.0 that the ions add to the mean permittivity, 4.18 comes from the vibration at 76 cm⁻¹ (kinetic energy 61% La, 20% O and 19% Mo) and 2.15 from that at 137 cm⁻¹ (53% La, 24% O and 22% Mo). The lowest vibration that adds 0.1 or more is at 73 cm⁻¹ (68% La, 18% Mo and 14% O), and adds 0.10. The polar vibrations' mean frequency, weighted by what each adds and taken over inverse squares, is 123 cm⁻¹.", "The lowest optical vibration's kinetic energy is 74% La and 16% Mo, and the highest one's 92% O.", "With so narrow a gap the electronic permittivity can be far off.", "The structure's symmetry forbids piezoelectricity.", "The remaining notes are on the crystal's structure and ground state.", "The magnetic order is undecided, since the lowest states are too close to rank with confidence.", "The gap depends on the order: in r²SCAN+U and on the same k-points, another state, with opposed spins and no net moment, has a gap that is 0.07 eV wider."]}, "run_times": {"this_property": ["PBEsol+U single point (44 atoms, 20 k-points, spin-polarised): 50 s on 4 vCPUs (AMD EPYC 9R45).", "PBEsol+U single point (44 atoms, 112 k-points, spin-polarised): 10 s on one H100 GPU.", "PBEsol+U relaxation (44 atoms, 20 k-points, spin-polarised, 10 steps): 22 s on one H100 GPU.", "PBEsol+U single point with band energies, 3 runs (44 atoms, 112 k-points, spin-polarised): from 11 s (bands at 19 k-points) to 12 s (bands at 33 k-points) on one H100 GPU, summing to 34 s.", "PBEsol+U DFPT Γ-point phonons, permittivity and Born charges with their ground state (44 atoms, 54 k-points, 96-point k-mesh for the field's response in a reduced basis, spin-polarised): 51 min on 32 vCPUs (AMD EPYC).", "Together these used 27 vCPU-hours and 66 s of an H100."]}}